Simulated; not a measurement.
{"formula": "InTe", "space_group": "Fm-3m", "property": "the optical frequencies, with the atoms that move in each", "method": {"name": "lattice dynamics at Γ, starting from the crystal as relaxed in HSE06", "program": "our DFT code", "run_in": "HSE06", "as_run": ["Our DFT code calculated the vibrations at Γ from displacements in HSE06, for the relaxed crystal. No second code here has checked a metal's vibrations in a hybrid."], "in_general": "The harmonic frequencies at the zone centre of the primitive cell are calculated in the ground state's own method and magnetic order, for a metal or an insulator. They leave out the longitudinal shift, anharmonicity and the rest of the zone, so they can't show that a crystal is stable. Against 15 or more crystals' measurements, r²SCAN's and HSE06's highest frequency was typically 2 or 3% off, more if soft. Our DFT code gives the force constants, or VASP the forces on displaced atoms, from which our own scripts take them. The scripts impose the crystal's symmetry and the acoustic sum rule, and find the modes."}, "notes": ["Our DFT code calculated the vibrations at Γ from displacements in HSE06, for the relaxed crystal. No second code here has checked a metal's vibrations in a hybrid."], "structure": {"cell": {"a": 6.222}, "sites": [["In", "4a", 0, 0, 0], ["Te", "4b", 0.5, 0.5, 0.5]], "relaxed_in": "HSE06", "starting_structure": "a measured one from the Crystallography Open Database"}, "values": {"lowest_optical_vibration_at_Γ_in_cm⁻¹": 79, "highest_vibration_at_Γ_without_the_longitudinal_shift_in_cm⁻¹": 79}, "notes_on_the_results": {"notes": ["Optical vibrations at Γ in cm⁻¹: 79 (×3). Its kinetic energy is 53% In and 47% Te.", "Each element's frequency in cm⁻¹, if one of its atoms moved in every primitive cell, all in step, with the other atoms held, as a root mean square over sites and directions: In 58 and Te 55. The root mean square of all the frequencies at Γ, with the three acoustic ones as zero, is 56 cm⁻¹."]}, "run_times": {"this_calculation": ["Our DFT code, HSE06 finite-difference Γ-point phonons with their ground state (2 atoms, 15×15×15 k-mesh): 2.8 min on 32 vCPUs (Intel Xeon)."]}}